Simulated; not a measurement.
{"formula": "Pt3Rh2Se10", "space_group": "P-3m1", "property": "band gap", "method": {"name": "HSE06, without phonons or spin–orbit coupling, but for the values that name the coupling", "program": "dft", "known_error": "In our tests HSE06 closed several narrow gaps, of up to 0.3 eV, and an optical one of 0.75 eV. A zero can also be false where the real crystal has a lower symmetry."}, "notes": ["The calculation keeps the crystal's symmetry, so it could miss a gap that needs orbitals or charges to order, or atoms to pair."], "structure": {"cell": {"a": 3.709, "c": 25.496}, "sites": [["Pt", "1a", 0, 0, 0], ["Pt", "2c", 0, 0, 0.2068], ["Rh", "2c", 0, 0, 0.4021], ["Se", "2d", "1/3", "2/3", 0.0513], ["Se", "2d", "1/3", "2/3", 0.2583], ["Se", "2d", "1/3", "2/3", 0.4524], ["Se", "2d", "1/3", "2/3", 0.6465], ["Se", "2d", "1/3", "2/3", 0.8444]], "relaxed_in": "r²SCAN+rVV10", "starting_structure": "a calculated one from the Materials Project"}, "values": {"band_gap_eV": 0.0, "band_gap_with_spin_orbit_eV": 0.0}, "ground_state": {"method": "r²SCAN+rVV10", "program": "dft", "energy_above_hull_meV_per_atom": 27, "band_gap_eV": 0.0, "band_gap_with_spin_orbit_eV": 0.0, "magnetic_order": "none"}, "notes_on_the_results": {"notes": ["When HSE06 is made self-consistent with spin–orbit coupling, there is still no gap."]}, "run_times": {"this_property": ["HSE06 single point with band energies (15 atoms, 144 k-points, bands at 7 k-points): 84 s on 32 vCPUs (AMD EPYC).", "HSE06 single point (15 atoms, 144 k-points): 36 s on 16 vCPUs (Intel Xeon 6975P-C).", "r²SCAN+SOC single point with band energies (15 atoms, 144 k-points, with a search for the band edges over many further k-points): 39 s on 16 vCPUs (AMD EPYC).", "HSE06+SOC single point with band energies (15 atoms, 144 k-points, bands at 4 k-points): 24 min on 16 vCPUs (Intel Xeon).", "r²SCAN single point (15 atoms, 36 k-points): 7 s on 4 vCPUs (AMD EPYC).", "r²SCAN single point (15 atoms, 338 k-points): 11 s on 16 vCPUs (AMD EPYC).", "r²SCAN single point with band energies (15 atoms, 225 k-points, bands at 109 k-points): 22 s on 16 vCPUs (Intel Xeon).", "Together these used 7.6 vCPU-hours."]}}